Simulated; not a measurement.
{"formula": "Na2YPuO6", "space_group": "R3", "property": "effective masses", "method": {"name": "r²SCAN without spin–orbit coupling or phonons, as the bare bands' conductivity masses, averaged over each edge's carriers at 300 K", "program": "The DFT code and BoltzTraP2 26.3.1"}, "notes": ["A carrier's mass is the harmonic mean over directions.", "The distance to the next band is the least at one k-point, among the states within 0.1 eV of the edge.", "The moments are held in their order, which a real crystal may have lost at 300 K. Another order, even of nearly the same energy, can halve or double a heavy mass.", "In reality an actinide's 5f bands are much changed by spin–orbit coupling and by correlation, which are left out, so the figures for any edge that is made of them are only a rough guide.", "The remaining notes are on the crystal's structure and ground state.", "A partly filled 5f shell has several states in r²SCAN, and a calculation can end in one that is up to 0.1 eV per atom above the lowest, with another gap and another ranking of the magnetic orders.", "r²SCAN puts the filled 5f levels of plutonium too high and the empty ones too low, so the real gap may be much wider than r²SCAN's, as it was by 1.5 to 2 eV in our tests of three dioxides.", "With spin–orbit coupling a gap in r²SCAN is usually too narrow, so it needn't be nearer the real one than the gap without.", "r²SCAN can choose the wrong magnetic order, or give one to a crystal that really has none."], "caution": "Some of these results are doubtful; see the notes after them.", "structure": {"cell": {"a": 5.742, "c": 14.467}, "sites": [["Na", "3a", 0, 0, 0], ["Na", "3a", 0, 0, 0.4989], ["Y", "3a", 0, 0, 0.2314], ["Pu", "3a", 0, 0, 0.7287], ["O", "9b", 0.0165, 0.4138, 0.4718], ["O", "9b", 0.0842, 0.7221, 0.3137]], "relaxed_in": "r²SCAN", "starting_structure": "a calculated one from the Alexandria database"}, "values": {"electron_mass_mₑ": 8.3, "electron_masses_by_direction_mₑ": {"in the ab plane": 7.2, "along c": 12}, "electron_density_of_states_mass_mₑ": 10, "effective_density_of_conduction_states_at_300_K_per_cm3": 8.4e+20, "distance_to_the_next_conduction_band_of_its_spin_eV": 0.0, "hole_mass_mₑ": 4.1, "hole_masses_by_direction_mₑ": {"in the ab plane": 4.3, "along c": 3.8}, "hole_density_of_states_mass_mₑ": 12, "effective_density_of_valence_states_at_300_K_per_cm3": 1e+21, "distance_to_the_next_valence_band_of_its_spin_eV": 0.01}, "ground_state": {"method": "r²SCAN", "program": "dft", "energy_above_hull_meV_per_atom": 33, "magnetic_order": "antiferromagnetic"}, "notes_on_the_results": {"notes": ["The magnetic cell is twice as large as the crystal's primitive cell. That folds the bands, so the next band can be the same one, brought from another wavevector.", "The remaining notes are on the crystal's structure and ground state.", "The ground state's moments on plutonium are the spins alone, without the orbital moments that spin–orbit coupling brings. The real moments on plutonium, and their order, may be quite different, or they may vanish."], "on_the_method": {"known_error": "We have no test on magnets or on bands as narrow as its electrons' and holes', whose masses depend strongly on the functional, and whose real carriers often hop as small polarons."}}, "run_times": {"this_property": ["r²SCAN single point with band energies, 6 runs (20 atoms, 196 k-points, spin-polarised): from 26 s (bands at 1 k-point) to 3.5 min (bands at 320 k-points) on 16 vCPUs, summing to 15 min.", "BoltzTraP2, band interpolation and Boltzmann transport (20 atoms, 34 bands, 502 irreducible k-points): 15 s on 4 vCPUs (Intel Xeon).", "Together these used 4.0 vCPU-hours."]}}